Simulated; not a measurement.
{"material": "amorphous SiO₂/largely crystalline HfO₂ with an oxide layer of 75% Rb and 25% U", "family": "dipole layers between amorphous silica and largely crystalline hafnia", "design": {"dopant": "Rb", "codopant": "U", "share": 25}, "added_cations_1e14_per_cm2": {"Rb": 5.44, "U": 1.81}, "method": "Learned potentials made this structure. NEP89 quenched the two films, and PET-MAD relaxed them, and then, with every mass set to 25 u, melted the middle of the stack at 5000 K, held it at 3200 K for 4.5 ps, cooled it to 1400 K in 9 ps and then to 100 K, and relaxed it. r²SCAN at 500 eV (PAW, Γ point, dipole correction) then relaxed it for up to 12 steps, towards 0.12 eV/Å. Atoms tagged 0 stayed where the potentials put them, and those tagged 2 moved as one body. The undoped stacks' and crystalline oxides' values were calculated beforehand in the DFT code, with the same PAW files. A threshold shift is the vacuum step of a blank, which is the same stack with a layer of HfO₂, less this stack's.", "check_against_measurements": "This method missed its check: for six elements, differences between mean shifts were 0.32 V off, where 0.25 was allowed and predicting no change gives 0.44. That supports a large change's direction, and not its size. The other quantities are unchecked. No measured shift was compared for Rb. No measured shift was compared for U.", "limits": "There is no silicon channel, gate metal or fixed charge, and the layer was put at the interface by hand. The potentials have no explicit long-range electrostatics. PET-MAD's energies favour large dipoles more than r²SCAN's do, so it probably exaggerates differences between layers. The slab's free faces can set its gap. The melt's height is fixed by an assumed volume for each oxide, which the added thickness mostly repeats.", "note": "This is one small glass. Its step scatters from glass to glass by 0.6 to 1.2 V, depending on the layer, so only the mean of many is a prediction. A state's shares are as the DFT code divides it among the atoms, and another division would give other shares.", "zero_of_the_shifts": "The blank only adds HfO₂ to HfO₂, which should shift nothing, yet its vacuum step lies 0.26 ± 0.05 V from that of the stack with no layer, for an unknown cause. So the zero of these shifts is unsure by about that much, and those from the blank were mostly more negative than the measured ones.", "threshold_shift_of_all_cells_V": {"mean": -1.321, "standard_error": 0.109, "cells": 113, "mean_from_the_stack_with_no_layer": -1.048}, "r2SCAN": {"vacuum_step_hafnia_less_silica_eV": -1.175, "slab_gap_eV": 0.841, "highest_filled_state_shares": {"O": 0.93, "Si": 0.05, "Hf": 0.0, "Rb": 0.02, "U": 0.0}, "lowest_empty_state_shares": {"O": 0.1, "Si": 0.0, "Hf": 0.0, "Rb": 0.0, "U": 0.89}, "threshold_shift_V": -0.501, "largest_force_left_eV_per_angstrom": 0.097, "dopants": {"Rb": {"effective_coordination_number": 5.19, "oxygen_bond_angstrom": 2.874, "share_of_its_oxygens_on_Si": 0.6, "share_of_its_oxygens_on_Hf": 0.32}, "U": {"effective_coordination_number": 5.05, "oxygen_bond_angstrom": 2.05, "share_of_its_oxygens_on_Si": 0.0, "share_of_its_oxygens_on_Hf": 0.7}}, "Si_O_Si_bridges": 46, "oxygens_on_one_Si": 4, "O_O_bonds": 0}, "structure_from_the_learned_potentials": {"cell_angstrom": [10.5, 10.5, 30.0], "elements": "O O O O Si O O Si Si Si O O Si O O O O Si Si O O O O O Si Si O Si O O O O O Si Si Si O Si Si Si Si O O O O O O Si O O O O O O O O O O Si Si Si O O Si O O Si O O O Si O O O Hf O O Hf O O O Hf O O Hf O Hf Hf O O O O Hf Hf Hf O O O Hf Hf O O O O O O O Hf Hf Hf Hf O O Hf Hf O O O O Hf O O Hf Hf O Hf O Hf O O O Hf O O O O O O Hf O O O O O O O O Rb Rb Rb Rb Rb O U O Rb O O O U O", "tags": "01001011111001110110111010011010100000000111001001101010000100000110111021211212122221222112111221122222221111111222111112112112121212122222121111111111111111111", "positions_angstrom": [[6.782, 2.084, 7.617], [9.444, 8.52, 10.724], [2.41, 1.189, 8.414], [6.141, 0.869, 5.377], [1.8, 7.804, 13.56], [6.708, 7.78, 6.645], [5.351, 7.262, 12.467], [9.117, 1.175, 11.999], [9.699, 4.558, 9.657], [6.531, 8.284, 11.922], [0.528, 3.908, 10.477], [4.824, 8.987, 5.498], [7.979, 6.825, 7.063], [4.865, 2.035, 12.1], [4.397, 6.086, 10.287], [1.413, 7.134, 15.035], [10.348, 5.186, 8.299], [2.488, 0.372, 9.81], [8.566, 7.374, 9.98], [9.706, 1.882, 8.019], [1.448, 1.219, 10.699], [7.92, 8.243, 12.835], [9.213, 5.966, 10.494], [5.014, 4.557, 7.814], [5.267, 0.667, 11.234], [10.426, 5.354, 6.683], [1.465, 5.712, 6.231], [1.015, 2.63, 11.336], [2.086, 9.345, 9.479], [2.702, 5.34, 8.509], [8.48, 3.611, 9.682], [10.083, 3.88, 6.127], [10.347, 2.254, 12.411], [9.359, 0.531, 8.854], [7.016, 2.098, 6.004], [4.957, 0.007, 6.105], [5.346, 5.989, 5.555], [6.513, 0.741, 8.474], [1.21, 9.049, 8.137], [5.143, 7.518, 6.165], [9.977, 2.309, 6.473], [7.02, 7.645, 10.503], [9.628, 10.263, 12.727], [2.571, 9.152, 13.67], [9.336, 6.486, 6.188], [7.905, 10.429, 8.492], [3.856, 0.219, 10.608], [2.366, 6.455, 7.382], [0.948, 1.643, 6.138], [5.92, 9.815, 11.922], [6.158, 1.144, 9.989], [7.331, 5.355, 7.253], [0.221, 7.873, 12.929], [8.602, 1.874, 5.664], [4.048, 3.56, 10.086], [1.222, 7.476, 7.927], [6.362, 3.542, 5.604], [3.753, 7.246, 7.028], [2.174, 0.802, 6.818], [4.148, 6.265, 11.921], [5.979, 4.816, 6.534], [10.334, 9.829, 8.413], [5.356, 10.391, 7.703], [4.13, 4.898, 9.13], [1.809, 9.721, 6.79], [2.703, 6.727, 12.56], [3.909, 3.315, 11.706], [3.577, 0.885, 5.997], [9.314, 0.89, 10.416], [4.398, 4.702, 12.44], [9.461, 8.712, 12.337], [8.545, 7.534, 8.383], [7.703, 5.563, 22.796], [9.565, 1.644, 20.968], [2.451, 6.682, 23.093], [2.428, 4.16, 20.586], [5.251, 3.751, 15.918], [9.453, 1.431, 23.094], [4.561, 4.046, 19.05], [7.701, 8.089, 22.604], [2.648, 4.113, 17.361], [4.201, 4.099, 24.193], [4.193, 2.842, 22.61], [5.952, 8.055, 24.556], [2.451, 1.434, 23.094], [5.859, 9.45, 20.701], [5.954, 6.681, 23.088], [4.201, 9.348, 24.191], [2.454, 5.248, 24.623], [7.826, 1.223, 19.02], [2.679, 1.464, 16.786], [0.698, 8.089, 22.607], [7.473, 8.007, 20.417], [0.461, 7.588, 16.8], [4.009, 2.822, 20.578], [5.955, 5.247, 24.617], [0.7, 2.84, 22.612], [2.418, 9.332, 20.297], [5.978, 0.288, 19.198], [5.953, 1.431, 23.093], [9.452, 2.804, 24.565], [2.449, 8.056, 24.562], [5.952, 10.495, 24.62], [2.453, 10.497, 24.621], [4.201, 0.316, 22.801], [7.701, 2.839, 22.609], [7.726, 6.679, 19.042], [0.791, 8.038, 20.47], [7.969, 2.76, 20.36], [0.669, 2.931, 20.55], [9.127, 10.248, 18.148], [9.47, 7.082, 20.881], [9.803, 1.316, 16.956], [0.702, 9.344, 24.192], [7.702, 9.344, 24.19], [9.453, 10.494, 24.621], [3.998, 6.816, 18.812], [4.37, 9.524, 18.601], [5.87, 6.93, 20.978], [9.243, 5.437, 19.019], [0.525, 4.132, 18.787], [7.703, 0.314, 22.803], [2.627, 5.45, 19.059], [4.202, 8.133, 20.333], [9.451, 8.052, 24.559], [2.52, 10.424, 18.601], [1.779, 9.187, 17.311], [7.704, 4.097, 24.189], [4.035, 1.49, 19.035], [9.451, 5.246, 24.619], [5.971, 1.898, 20.801], [0.703, 4.096, 24.196], [2.402, 1.672, 21.052], [5.951, 2.807, 24.561], [5.724, 1.216, 17.167], [0.703, 0.313, 22.802], [0.704, 5.561, 22.803], [2.451, 2.806, 24.566], [9.454, 6.68, 23.09], [4.193, 8.091, 22.607], [9.495, 4.18, 20.749], [4.201, 5.565, 22.802], [7.403, 9.294, 18.703], [9.755, 6.013, 17.117], [7.943, 3.951, 18.739], [1.04, 6.842, 18.783], [7.762, 1.672, 12.586], [6.154, 6.145, 17.122], [7.661, 2.18, 15.28], [0.982, 0.494, 14.596], [4.345, 9.277, 15.657], [7.102, 4.142, 11.733], [0.48, 3.361, 15.466], [4.402, 2.748, 17.258], [10.283, 9.49, 19.515], [0.146, 5.054, 13.374], [1.1, 1.635, 18.873], [2.36, 3.113, 12.156], [9.547, 8.938, 16.69], [0.811, 2.728, 17.174], [2.492, 6.835, 20.948]]}, "structure_after_r2SCAN": {"cell_angstrom": [10.5, 10.5, 30.0], "elements": "O O O O Si O O Si Si Si O O Si O O O O Si Si O O O O O Si Si O Si O O O O O Si Si Si O Si Si Si Si O O O O O O Si O O O O O O O O O O Si Si Si O O Si O O Si O O O Si O O O Hf O O Hf O O O Hf O O Hf O Hf Hf O O O O Hf Hf Hf O O O Hf Hf O O O O O O O Hf Hf Hf Hf O O Hf Hf O O O O Hf O O Hf Hf O Hf O Hf O O O Hf O O O O O O Hf O O O O O O O O Rb Rb Rb Rb Rb O U O Rb O O O U O", "tags": "01001011111001110110111010011010100000000111001001101010000100000110111021211212122221222112111221122222221111111222111112112112121212122222121111111111111111111", "positions_angstrom": [[6.782, 2.084, 7.617], [9.537, 8.558, 10.699], [2.41, 1.189, 8.414], [6.141, 0.869, 5.377], [2.091, 7.94, 13.219], [6.708, 7.78, 6.645], [5.5, 7.242, 12.443], [9.165, 1.203, 11.986], [9.734, 4.591, 9.688], [6.644, 8.321, 11.914], [0.607, 3.969, 10.46], [4.824, 8.987, 5.498], [7.979, 6.825, 7.063], [4.866, 2.025, 12.098], [4.568, 6.081, 10.199], [2.039, 7.291, 14.724], [10.348, 5.186, 8.299], [2.506, 0.378, 9.813], [8.642, 7.41, 9.973], [9.706, 1.882, 8.019], [1.505, 1.258, 10.727], [8.05, 8.294, 12.821], [9.284, 6.016, 10.506], [5.014, 4.557, 7.814], [5.286, 0.665, 11.224], [10.426, 5.354, 6.683], [1.465, 5.712, 6.231], [1.061, 2.691, 11.321], [2.079, 9.357, 9.484], [2.702, 5.34, 8.509], [8.528, 3.634, 9.784], [10.083, 3.88, 6.127], [10.363, 2.333, 12.376], [9.359, 0.531, 8.854], [7.016, 2.098, 6.004], [4.957, 0.007, 6.105], [5.346, 5.989, 5.555], [6.513, 0.741, 8.474], [1.21, 9.049, 8.137], [5.143, 7.518, 6.165], [9.977, 2.309, 6.473], [7.107, 7.718, 10.49], [9.76, 10.318, 12.71], [2.866, 9.284, 13.116], [9.336, 6.486, 6.188], [7.905, 10.429, 8.492], [3.898, 0.208, 10.568], [2.366, 6.455, 7.382], [0.948, 1.643, 6.138], [5.968, 9.827, 11.936], [6.182, 1.149, 9.991], [7.331, 5.355, 7.253], [0.417, 7.971, 12.858], [8.602, 1.874, 5.664], [4.008, 3.563, 10.078], [1.222, 7.476, 7.927], [6.362, 3.542, 5.604], [3.753, 7.246, 7.028], [2.174, 0.802, 6.818], [4.312, 6.269, 11.814], [5.979, 4.816, 6.534], [10.334, 9.829, 8.413], [5.356, 10.391, 7.703], [4.13, 4.898, 9.13], [1.809, 9.721, 6.79], [2.83, 6.767, 12.25], [3.945, 3.331, 11.695], [3.577, 0.885, 5.997], [9.341, 0.894, 10.412], [4.498, 4.717, 12.387], [9.604, 8.769, 12.305], [8.545, 7.534, 8.383], [8.79, 5.588, 22.421], [10.646, 1.658, 20.572], [3.538, 6.707, 22.718], [3.469, 4.195, 20.217], [6.355, 3.938, 15.585], [10.54, 1.455, 22.719], [5.597, 4.142, 18.696], [8.788, 8.114, 22.229], [3.708, 4.209, 16.984], [5.288, 4.123, 23.818], [5.28, 2.866, 22.234], [7.039, 8.079, 24.18], [3.538, 1.458, 22.719], [6.918, 9.528, 20.332], [7.041, 6.705, 22.712], [5.288, 9.372, 23.815], [3.541, 5.273, 24.247], [8.871, 1.315, 18.649], [3.739, 1.598, 16.325], [1.786, 8.113, 22.231], [8.56, 8.091, 20.043], [1.339, 7.704, 16.546], [5.067, 2.885, 20.211], [7.042, 5.271, 24.241], [1.787, 2.864, 22.236], [3.459, 9.355, 19.928], [7.027, 0.368, 18.822], [7.04, 1.456, 22.717], [10.54, 2.828, 24.189], [3.536, 8.08, 24.187], [7.039, 10.52, 24.244], [3.54, 10.522, 24.245], [5.288, 0.341, 22.425], [8.788, 2.864, 22.233], [8.785, 6.784, 18.663], [1.844, 8.049, 20.115], [9.032, 2.807, 20.019], [1.735, 2.951, 20.173], [10.168, 10.36, 17.849], [10.544, 7.045, 20.516], [10.841, 1.415, 16.626], [1.789, 9.369, 23.816], [8.79, 9.368, 23.814], [10.54, 10.518, 24.246], [5.072, 6.896, 18.44], [5.431, 9.606, 18.228], [6.957, 6.996, 20.599], [10.264, 5.491, 18.706], [1.539, 4.128, 18.387], [8.79, 0.339, 22.427], [3.717, 5.53, 18.726], [5.292, 8.184, 19.973], [10.538, 8.077, 24.184], [3.599, 10.478, 18.284], [2.719, 9.294, 17.026], [8.791, 4.122, 23.814], [5.076, 1.602, 18.617], [10.538, 5.271, 24.243], [7.023, 1.94, 20.423], [1.79, 4.12, 23.82], [3.495, 1.688, 20.659], [7.038, 2.831, 24.185], [6.806, 1.425, 16.802], [1.79, 0.337, 22.426], [1.791, 5.586, 22.427], [3.538, 2.83, 24.191], [10.541, 6.705, 22.714], [5.28, 8.116, 22.231], [10.58, 4.202, 20.4], [5.288, 5.59, 22.426], [8.434, 9.398, 18.335], [10.703, 6.078, 16.782], [8.937, 4.039, 18.449], [2.074, 6.857, 18.434], [7.817, 1.648, 12.625], [7.226, 6.557, 16.611], [8.771, 2.494, 15.157], [1.49, 0.684, 14.11], [4.863, 9.642, 14.953], [7.229, 4.164, 11.928], [1.471, 3.43, 15.124], [5.459, 2.898, 16.877], [11.207, 9.435, 19.218], [0.432, 5.215, 13.44], [2.179, 1.645, 18.491], [2.4, 3.156, 12.172], [10.455, 9.061, 16.366], [1.906, 2.766, 16.793], [3.584, 6.859, 20.567]]}, "run_times": ["melt and quench of 2 cells with the learned potential PET-MAD, 64 runs (161 atoms): 2,244 to 7,553 s each on 4 vCPUs (AMD EPYC, Intel Xeon).", "r²SCAN relaxation, 122 runs (161 atoms): 326 to 2,683 s each on 16 vCPUs (AMD EPYC, Intel Xeon).", "HSE06 single point, 2 runs (161 atoms): 611 to 837 s each on 16 vCPUs (AMD EPYC)."]}